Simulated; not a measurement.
{"material": "Fd-3m LaNi₂(100) on Fd-3m SrPd₂(100)", "family": "joints between two conductors", "design": {"substrate": "SrPd2", "film": "LaNi2", "fit": 1}, "method": "One abrupt interface between two stoichiometric slabs in vacuum, at 0 K, with the film strained to the substrate. Indices are on the axes of each space group's standard setting. Each crystal was relaxed beforehand in r²SCAN+rVV10 in VASP. The learned potential PET-MAD ranked its faces and endings, and with D3 chose the arrangement, and but for magnetic metals and some other magnets set the film's thinning and inner displacements and each slab's far face, which DFT holds as they are. r²SCAN+rVV10 in our DFT code (PAW, 480 eV, dipole correction) relaxed up to 6 Å on each side of the interface, and the same atoms of each slab alone, for up to three pairs of endings. The values are those of the pair with the highest work of separation less the cost of its two cuts, which is the potential's less what the bare slabs gain in DFT.", "check_against_measurements": {"summary": "The works were compared with published values for 30 pairs. The 6 pairs of solid elements, whose values rest on estimated surface energies, were 0.27 J/m² off (root mean square), but the 24 of a metal on a carbide, nitride or boride, mostly measured as liquid drops and then raised by 28% (the median by which the solid metals' calculated surface energies exceed their liquids' measured surface tensions), were 1.3 J/m² too high on average, and their differences hardly beat predicting none (1.15 against 1.26 J/m²). The work functions of 41 faces, nearly all of elements, were 0.31 eV off, and 0.11 eV too low on average. Works between other compounds, and the distance, are unchecked. About a fifth of the library was added after this comparison: most of its magnets, ordered alloys and semimetals, every crystal of over 24 atoms, and those with Pr, Nd or a noble gas.", "properties": {"work of separation": {"bar": "missed, with an error in a change of 1.18 J/m², against a bar of 0.45 and 1.44 for predicting no change", "least_change_taken_as_resolved": "1.45 J/m²"}, "contact potential": {"bar": "missed, with an error in a change of 0.41 eV, against a bar of 0.30 and 0.82 for predicting no change", "least_change_taken_as_resolved": "0.45 eV"}}}, "warnings": ["Nothing tests how far the two crystals would react in time, or whether this interface could be grown. Other faces, endings or oxygen contents can give very different values."], "caution": "Some of these results are doubtful; see the notes after them.", "substrate": {"formula": "SrPd2", "space_group": "Fd-3m", "lattice_lengths_A": [7.834, 7.834, 7.834], "face": "(100)", "cells_in_the_ending": 1, "outer_planes_before_relaxing": "Pd₂, Sr at 1.0 Å, Pd₂ at 2.0 Å, Sr at 2.9 Å", "on_the_relaxed_bare_face": "each element's outermost atom lies at a depth of 0.0 Å for Pd and 0.3 Å for Sr", "bare_work_function_eV": 3.85}, "film": {"formula": "LaNi2", "space_group": "Fd-3m", "lattice_lengths_A": [7.277, 7.277, 7.277], "face": "(100)", "cells_in_the_ending": 1, "outer_planes_before_relaxing": "La, Ni₂ at 0.9 Å, La at 1.8 Å, Ni₂ at 2.7 Å", "on_the_relaxed_bare_face": "each element's outermost atom lies at a depth of 0.0 Å for La and 2.1 Å for Ni", "note": "The lattice lengths are the unstrained crystal's, and the bare levels the strained film's.", "bare_work_function_eV": 2.55}, "fit": "5 cells of LaNi₂(100) on 4 of SrPd₂(100), with [01-3] along [011], in 122.7 Å² and 177 atoms; the film is strained by −3.7% and −3.7% in the plane and +5.1% along its normal", "values": {"work_of_separation_J_per_m2": 2.41, "shortest_distance_across_A": 2.63, "contact_potential_eV": -1.3}, "standard_errors": {"work_of_separation_J_per_m2": 0.07, "contact_potential_eV": 0.38, "shortest_distance_across_A": 0.1}, "definitions": {"work_of_separation_J_per_m2": "The energy to part the interface into two relaxed slabs, with the film still strained.", "shortest_distance_across_A": "The shortest distance between an atom of the substrate and one of the film.", "contact_potential_eV": "The film's work function less the substrate's, on the bare faces that join.", "standard_errors": "Rough allowances for tied endings, a field in a slab, charge in r²SCAN's bands or a semimetal's gap on the k-mesh. They aren't statistical, and leave out the method's own error."}, "search": ["the learned potential PET-MAD, with D3's dispersion, relaxed 120 placings of 9 pairs of endings, and has a work of separation of 2.52 J/m² for this one", "SrPd₂ ends, before relaxing and in one cell of its face, in Pd₂, Sr at 1.0 Å, Pd₂ at 2.0 Å, Sr at 2.9 Å", "LaNi₂ ends, before relaxing and in one cell of its face, in La, Ni₂ at 0.9 Å, La at 1.8 Å, Ni₂ at 2.7 Å"], "other_endings": ["in the same DFT with LaNi₂ ending in La, Ni at 0.9 Å, Ni₂ at 2.7 Å (the cut goes through a plane of Ni₂, and leaves it partly filled, with Ni), which ranks 0.03 J/m² behind: contact potential −1.33 eV and work of separation 2.54 J/m², with a bare work function of 2.52 eV for LaNi₂ and Ni–Pd nearest across (its joined cell's furthest atom, of La, moved 3.80 Å; less sure, for a rearranged joined cell and a rearranged bare slab)", "in the same DFT with LaNi₂ ending in Ni₂, La at 0.9 Å, Ni₂ at 1.8 Å, La at 2.7 Å, which ranks 0.14 J/m² behind: contact potential −0.55 eV and work of separation 2.37 J/m², with a bare work function of 3.31 eV for LaNi₂ and Ni–Pd nearest across (its joined cell's furthest atom, of La, moved 2.05 Å; less sure, for a rearranged joined cell)", "another pair of endings ties with the first, in this ranking or in the potential's alone, so its values could have come first"], "bonding": "shortest distance across 2.63 Å (La–Pd, the film's atom first); contacts within 1.17 times their covalent radii and 0.7 Å of both atoms' shortest: La–Pd 21.2 per nm² at 2.63–3.33 Å, Ni–Pd 11.4 per nm² at 2.67–3.05 Å, La–Sr 4.9 per nm² at 3.19–3.37 Å, Ni–Sr 0.8 per nm² at 3.65 Å", "structure": {"cell_A": [[11.078, 0.0, 0.0], [0.0, 11.078, 0.0], [0.0, 0.0, 38.4]], "symbols": "Sr Pd Pd Sr Pd Pd Sr Pd Pd Sr Pd Pd Sr Pd Pd Sr Pd Pd Sr Pd Pd Sr Pd Pd Sr Pd Pd Sr Pd Pd Sr Pd Pd Sr Pd Pd Sr Pd Pd Sr Pd Pd Sr Pd Pd Sr Pd Pd Sr Pd Pd Sr Pd Pd Sr Pd Pd Sr Pd Pd Sr Pd Pd Sr Pd Pd Sr Pd Pd Sr Pd Pd Ni Ni La Ni Ni La Ni Ni La Ni Ni La Ni Ni La Ni Ni La Ni Ni La Ni Ni La Ni Ni La Ni Ni La Ni Ni La Ni Ni La Ni Ni La Ni Ni La Ni Ni La Ni Ni La Ni Ni La Ni Ni La Ni Ni La Ni Ni La Ni Ni La Ni Ni La Ni Ni La Ni Ni La Ni Ni La Ni Ni La Ni Ni La Ni Ni La Ni Ni La Ni Ni La Ni Ni La Ni Ni La Ni Ni La Ni Ni La Ni Ni La", "substrate_atoms": 72, "positions_from_the_learned_potential_A": [[5.54, 0.0, 7.05], [1.42, 2.77, 8.15], [4.11, 2.77, 8.15], [2.77, 0.0, 9.19], [0.0, 4.17, 10.03], [0.0, 1.38, 10.03], [2.77, 2.77, 11.08], [4.16, 0.0, 12.02], [1.38, 0.0, 12.02], [5.55, 2.79, 13.0], [2.78, 1.38, 13.96], [2.8, 4.14, 14.03], [11.08, 11.08, 14.79], [1.46, 2.71, 16.01], [4.24, 2.63, 15.96], [2.63, 11.01, 16.64], [0.04, 4.17, 18.03], [0.18, 1.33, 18.01], [5.54, 5.54, 7.05], [1.42, 8.31, 8.15], [4.11, 8.31, 8.15], [2.77, 5.54, 9.19], [0.0, 9.71, 10.03], [0.0, 6.92, 10.03], [2.77, 8.31, 11.08], [4.16, 5.54, 12.02], [1.38, 5.54, 12.02], [5.52, 8.3, 13.0], [2.72, 6.87, 14.0], [2.72, 9.66, 13.91], [11.04, 5.54, 15.09], [1.27, 8.29, 15.91], [4.06, 8.32, 15.84], [2.79, 5.16, 17.11], [10.89, 9.75, 18.0], [11.06, 6.9, 18.03], [11.08, 0.0, 7.05], [6.96, 2.77, 8.15], [9.65, 2.77, 8.15], [8.31, 0.0, 9.19], [5.54, 4.17, 10.03], [5.54, 1.38, 10.03], [8.31, 2.77, 11.08], [9.7, 0.0, 12.02], [6.92, 0.0, 12.02], [0.03, 2.85, 12.99], [8.36, 1.42, 13.91], [8.36, 4.21, 14.0], [5.53, 0.0, 14.95], [7.03, 2.75, 15.84], [9.81, 2.77, 15.89], [8.43, 0.06, 16.61], [5.73, 3.99, 17.77], [6.0, 1.3, 18.12], [11.08, 5.54, 7.05], [6.96, 8.31, 8.15], [9.65, 8.31, 8.15], [8.31, 5.54, 9.19], [5.54, 9.71, 10.03], [5.54, 6.92, 10.03], [8.31, 8.31, 11.08], [9.7, 5.54, 12.02], [6.92, 5.54, 12.02], [11.05, 8.23, 13.0], [8.29, 6.95, 14.04], [8.3, 9.69, 13.95], [5.58, 5.55, 14.98], [6.86, 8.49, 15.97], [9.63, 8.37, 16.0], [8.29, 6.03, 17.29], [5.06, 9.81, 18.12], [5.4, 7.14, 17.78], [2.17, 7.21, 31.3], [4.41, 6.08, 31.3], [2.18, 4.43, 31.35], [3.87, 2.27, 29.65], [4.92, 4.38, 29.65], [3.29, 6.65, 28.86], [3.27, 3.89, 27.83], [1.09, 4.98, 27.83], [5.5, 5.54, 26.91], [2.73, 5.54, 25.95], [1.63, 3.32, 25.95], [4.4, 3.32, 24.99], [2.18, 7.21, 24.11], [4.36, 6.09, 24.1], [2.1, 4.25, 23.07], [3.79, 2.23, 22.15], [4.97, 4.44, 22.35], [3.03, 6.81, 21.42], [3.25, 3.99, 20.53], [1.22, 5.41, 20.07], [5.45, 5.55, 19.85], [8.82, 9.43, 31.3], [11.06, 8.3, 31.3], [8.83, 6.64, 31.35], [10.51, 4.49, 29.65], [0.49, 6.6, 29.65], [9.93, 8.86, 28.86], [9.92, 6.1, 27.83], [7.74, 7.19, 27.83], [1.07, 7.76, 26.91], [9.38, 7.76, 25.95], [8.27, 5.54, 25.95], [11.04, 5.54, 24.99], [8.85, 9.45, 24.05], [11.06, 8.38, 24.06], [8.92, 6.86, 23.05], [10.49, 4.41, 22.3], [0.5, 6.64, 22.26], [10.51, 8.46, 20.54], [9.94, 5.68, 20.17], [7.77, 7.1, 20.51], [2.49, 8.22, 18.49], [11.03, 2.78, 31.3], [2.2, 1.65, 31.3], [11.04, 11.08, 31.35], [1.65, 8.92, 29.65], [2.71, 11.03, 29.65], [1.07, 2.22, 28.86], [1.06, 10.53, 27.83], [9.95, 0.55, 27.83], [3.29, 1.11, 26.91], [0.52, 1.11, 25.95], [10.49, 9.97, 25.95], [2.18, 9.97, 24.99], [11.01, 2.7, 24.06], [2.13, 1.64, 24.04], [11.02, 11.06, 22.81], [1.62, 8.97, 22.18], [2.62, 0.21, 22.05], [0.54, 2.59, 20.6], [1.21, 10.82, 20.01], [9.8, 0.28, 20.01], [3.37, 2.01, 18.95], [6.6, 5.0, 31.3], [8.84, 3.87, 31.3], [6.61, 2.21, 31.35], [8.3, 0.05, 29.65], [9.36, 2.17, 29.65], [7.72, 4.43, 28.86], [7.7, 1.67, 27.83], [5.52, 2.76, 27.83], [9.93, 3.33, 26.91], [7.17, 3.33, 25.95], [6.06, 1.11, 25.95], [8.83, 1.11, 24.99], [6.65, 4.99, 24.09], [8.81, 3.87, 24.11], [6.58, 2.11, 23.11], [8.37, 10.89, 22.04], [9.37, 2.12, 22.16], [7.96, 4.32, 21.36], [7.7, 1.41, 20.35], [5.56, 2.84, 20.44], [8.6, 2.84, 18.47], [4.38, 0.57, 31.3], [6.63, 10.51, 31.3], [4.39, 8.86, 31.35], [6.08, 6.7, 29.65], [7.14, 8.81, 29.65], [5.5, 0.0, 28.86], [5.49, 8.32, 27.83], [3.3, 9.41, 27.83], [7.72, 9.97, 26.91], [4.95, 9.97, 25.95], [3.84, 7.76, 25.95], [6.61, 7.76, 24.99], [4.38, 0.57, 24.03], [6.62, 10.53, 24.03], [4.44, 9.0, 23.12], [6.05, 6.65, 22.34], [7.21, 8.86, 22.15], [5.46, 0.03, 20.98], [5.47, 8.27, 20.44], [3.29, 9.67, 20.37], [7.66, 9.25, 19.06]], "relaxed_positions_A": [[5.54, 0.0, 7.05], [1.42, 2.77, 8.15], [4.11, 2.77, 8.15], [2.77, 0.0, 9.19], [0.0, 4.17, 10.03], [0.0, 1.38, 10.03], [2.77, 2.77, 11.08], [4.16, 0.0, 12.02], [1.38, 0.0, 12.02], [5.55, 2.76, 12.99], [2.77, 1.37, 13.97], [2.79, 4.13, 14.02], [11.08, 11.08, 14.83], [1.45, 2.71, 16.01], [4.22, 2.63, 15.95], [2.64, 10.99, 16.72], [0.01, 4.18, 18.03], [0.15, 1.34, 18.02], [5.54, 5.54, 7.05], [1.42, 8.31, 8.15], [4.11, 8.31, 8.15], [2.77, 5.54, 9.19], [0.0, 9.71, 10.03], [0.0, 6.92, 10.03], [2.77, 8.31, 11.08], [4.16, 5.54, 12.02], [1.38, 5.54, 12.02], [5.53, 8.32, 12.99], [2.72, 6.87, 14.0], [2.73, 9.67, 13.93], [11.05, 5.54, 15.03], [1.29, 8.3, 15.92], [4.05, 8.33, 15.86], [2.75, 5.21, 17.04], [10.9, 9.75, 18.02], [11.08, 6.9, 18.03], [11.08, 0.0, 7.05], [6.96, 2.77, 8.15], [9.65, 2.77, 8.15], [8.31, 0.0, 9.19], [5.54, 4.17, 10.03], [5.54, 1.38, 10.03], [8.31, 2.77, 11.08], [9.7, 0.0, 12.02], [6.92, 0.0, 12.02], [0.02, 2.82, 13.0], [8.35, 1.41, 13.92], [8.36, 4.21, 14.0], [5.53, 0.0, 14.99], [7.03, 2.75, 15.86], [9.79, 2.78, 15.92], [8.42, 0.08, 16.71], [5.69, 4.08, 17.71], [5.94, 1.36, 18.15], [11.08, 5.54, 7.05], [6.96, 8.31, 8.15], [9.65, 8.31, 8.15], [8.31, 5.54, 9.19], [5.54, 9.71, 10.03], [5.54, 6.92, 10.03], [8.31, 8.31, 11.08], [9.7, 5.54, 12.02], [6.92, 5.54, 12.02], [11.06, 8.26, 12.99], [8.29, 6.95, 14.02], [8.31, 9.72, 13.96], [5.57, 5.55, 14.92], [6.87, 8.47, 15.95], [9.63, 8.38, 16.01], [8.33, 5.95, 17.17], [5.11, 9.75, 18.15], [5.41, 7.04, 17.72], [2.17, 7.21, 31.36], [4.41, 6.08, 31.36], [2.18, 4.43, 31.41], [3.87, 2.27, 29.72], [4.92, 4.38, 29.72], [3.29, 6.64, 28.93], [3.27, 3.88, 27.9], [1.09, 4.98, 27.9], [5.5, 5.54, 26.97], [2.73, 5.54, 26.01], [1.63, 3.32, 26.01], [4.4, 3.32, 25.06], [2.18, 7.2, 24.19], [4.36, 6.09, 24.18], [2.08, 4.18, 23.11], [3.79, 2.21, 22.21], [4.98, 4.43, 22.41], [3.06, 6.76, 21.54], [3.25, 4.0, 20.62], [1.24, 5.41, 20.07], [5.48, 5.55, 19.89], [8.82, 9.43, 31.36], [11.06, 8.3, 31.36], [8.83, 6.64, 31.41], [10.51, 4.48, 29.72], [0.49, 6.59, 29.72], [9.93, 8.86, 28.93], [9.92, 6.1, 27.9], [7.74, 7.19, 27.9], [1.07, 7.76, 26.97], [9.38, 7.76, 26.01], [8.27, 5.54, 26.01], [11.04, 5.54, 25.06], [8.87, 9.48, 24.12], [11.07, 8.38, 24.13], [8.93, 6.91, 23.1], [10.48, 4.42, 22.37], [0.51, 6.63, 22.34], [10.56, 8.45, 20.53], [9.94, 5.7, 20.17], [7.78, 7.08, 20.6], [2.52, 8.2, 18.52], [11.03, 2.78, 31.36], [2.2, 1.65, 31.36], [11.04, 11.07, 31.41], [1.65, 8.91, 29.72], [2.71, 11.03, 29.72], [1.07, 2.21, 28.93], [1.06, 10.53, 27.9], [9.95, 0.54, 27.9], [3.29, 1.11, 26.97], [0.52, 1.11, 26.01], [10.49, 9.97, 26.01], [2.18, 9.97, 25.06], [11.01, 2.68, 24.13], [2.13, 1.6, 24.11], [11.03, 11.07, 22.79], [1.63, 8.94, 22.27], [2.61, 0.2, 22.08], [0.5, 2.63, 20.56], [1.25, 10.87, 20.0], [9.78, 0.26, 20.02], [3.35, 2.12, 18.91], [6.6, 4.99, 31.36], [8.84, 3.86, 31.36], [6.61, 2.21, 31.41], [8.3, 0.05, 29.72], [9.36, 2.16, 29.72], [7.72, 4.43, 28.93], [7.7, 1.67, 27.9], [5.52, 2.76, 27.9], [9.93, 3.32, 26.97], [7.17, 3.32, 26.01], [6.06, 1.11, 26.01], [8.83, 1.11, 25.06], [6.65, 4.99, 24.18], [8.82, 3.87, 24.19], [6.56, 2.09, 23.13], [8.38, 10.89, 22.07], [9.37, 2.13, 22.24], [7.96, 4.35, 21.49], [7.71, 1.42, 20.4], [5.57, 2.86, 20.51], [8.56, 2.87, 18.52], [4.39, 0.56, 31.36], [6.63, 10.51, 31.36], [4.39, 8.86, 31.41], [6.08, 6.7, 29.72], [7.14, 8.81, 29.72], [5.5, -0.0, 28.93], [5.49, 8.32, 27.9], [3.3, 9.41, 27.9], [7.72, 9.97, 26.97], [4.95, 9.97, 26.01], [3.84, 7.75, 26.01], [6.61, 7.75, 25.06], [4.38, 0.56, 24.1], [6.63, 10.53, 24.1], [4.47, 9.02, 23.14], [6.05, 6.65, 22.41], [7.21, 8.88, 22.21], [5.45, 0.04, 20.93], [5.44, 8.24, 20.51], [3.27, 9.65, 20.42], [7.66, 9.1, 19.04]], "largest_force_eV_per_A": 0.023}, "notes_on_the_results": {"warnings": ["The joined cell has rearranged, moving an atom of La in LaNi₂ by 1.7 Å, and another search could end elsewhere.", "Alone, the slab of LaNi₂ has rearranged, moving an atom of La by 3.4 Å. Its bare levels are that slab's, and the work is measured against it."]}, "run_times": ["structure search with the learned potential PET-MAD and D3 (177 atoms): 699 s on 16 vCPUs (AMD EPYC).", "r²SCAN+rVV10 relaxation of a slab in our DFT code, 5 runs (72 to 177 atoms): 79 to 2,741 s each on 16 vCPUs (AMD EPYC, Intel Xeon).", "r²SCAN+rVV10 single point of a slab in our DFT code, 2 runs (177 atoms): 766 to 789 s each on 60 vCPUs (Intel Xeon).", "r²SCAN+rVV10 single point of a slab in our DFT code, 3 runs (72 to 105 atoms): 58 to 499 s each on 16 vCPUs (AMD EPYC).", "r²SCAN+rVV10 relaxation of a slab in our DFT code (177 atoms): 6,095 s on 16 vCPUs (AMD EPYC).", "r²SCAN+rVV10 single point of a slab in our DFT code (177 atoms): 4,979 s on 60 vCPUs (Intel Xeon).", "r²SCAN+rVV10 relaxation of a slab in our DFT code (105 atoms): 1,309 s on 16 vCPUs (Intel Xeon).", "r²SCAN+rVV10 single point of a slab in our DFT code (105 atoms): 2,699 s on 16 vCPUs (AMD EPYC)."]}